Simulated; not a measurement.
{"formula": "RbGd2CuS4", "space_group": "Cmcm", "property": "phonon spectrum", "method": {"name": "harmonic phonons by finite displacements in r²SCAN", "program": "The DFT code for the forces and phonopy 4.13 for the interpolation, with our own scripts for the force constants and sums", "known_error": "In our tests of r²SCAN on magnetic insulators, mostly with a U, the highest optical frequency at Γ, without any longitudinal shift, was typically 1% from the measured one and at worst 35% (17 crystals), and the entropy, which lacks the spins' part, up to 22% too low (4)."}, "notes": ["The force constants are from frozen waves at 6 distinct wavevectors, on a superlattice that is at least 8 Å across.", "The LO–TO splitting is from Born charges and ε∞ found by perturbation theory with PBEsol, on the crystal as relaxed in PBEsol, so the longitudinal modes and the highest frequency are less sure than the rest.", "The optical frequencies at Γ are without the shift of the longitudinal modes.", "On a superlattice under 10 Å across the displacements may be off by 5% or more, since it has few of the long waves on which they rest.", "The sums over the modes are given whether or not the crystal survives to each temperature, and leave out anharmonicity, thermal expansion and the spins' part.", "An instability between the calculated wavevectors could be missed, as could a weak one to a uniform strain.", "The Debye temperature is that of a Debye spectrum with the same mean frequency, and can lie far from the usual one, which rests on the sound waves.", "The dispersion's lines are in the reciprocal axes of the conventional cell, and run from Γ up to the wave that doubles the primitive cell. A point with * is interpolated, which is least sure for the lowest branches, and can make a real mode imaginary. At ζ = 0 the longitudinal modes have their shift for that direction. On a superlattice under 10 Å across, a low mode with * can be off by half or more, as one was in our test of HfVGe.", "Wavevectors q are in the reciprocal axes of the conventional cell. After ≡ comes the shortest equivalent one.", "The remaining notes are on the crystal's structure and ground state.", "The gap in r²SCAN is typically 20 to 30% too narrow, by our tests.", "r²SCAN can choose the wrong magnetic order, or give one to a crystal that really has none."], "values": {"has_imaginary_modes": false, "highest_frequency_cm-1": 327, "optical_frequencies_at_gamma_cm-1": [40, 48, 58, 70, 72, 76, 76, 80, 81, 87, 88, 91, 91, 98, 106, 116, 118, 122, 123, 127, 130, 135, 135, 178, 178, 210, 213, 216, 218, 218, 223, 235, 236, 236, 247, 248, 249, 249, 252, 265, 295, 306, 308, 321, 322], "highest_longitudinal_frequency_at_gamma_cm-1": 324, "frequencies_at_zone_boundary_cm-1": {"q = (0, 0, 1/2)": [26, 26, 29, 29, 52, 52, 68, 68, 74, 74, 80, 80, 85, 85, 91, 91, 107, 107, 115, 115, 123, 123, 133, 133, 136, 136, 178, 178, 214, 214, 216, 216, 221, 221, 237, 237, 246, 246, 248, 248, 259, 259, 301, 301, 309, 309, 321, 321], "q = (1, 0, 0) ≡ (0, 1, 0)": [40, 55, 56, 59, 63, 65, 65, 65, 68, 72, 73, 74, 86, 87, 89, 95, 96, 102, 113, 114, 116, 117, 127, 130, 131, 134, 182, 183, 208, 211, 220, 222, 225, 234, 234, 236, 239, 245, 247, 250, 250, 270, 288, 294, 303, 308, 325, 327], "q = (1, 0, 1/2) ≡ (0, 1, 1/2)": [46, 46, 57, 57, 62, 62, 65, 65, 74, 74, 75, 75, 88, 88, 95, 95, 102, 102, 106, 106, 115, 115, 126, 126, 137, 137, 182, 182, 209, 209, 223, 223, 227, 227, 234, 234, 243, 243, 249, 249, 260, 260, 295, 295, 304, 304, 326, 326], "q = (1/2, 1/2, 0)": [67, 67, 74, 75, 76, 78, 83, 85, 89, 92, 92, 94, 96, 98, 106, 107, 108, 115, 115, 116, 117, 120, 125, 125, 140, 145, 209, 210, 220, 224, 224, 225, 232, 232, 236, 238, 242, 247, 252, 254, 265, 267, 270, 278, 302, 308, 310, 310], "q = (1/2, 1/2, 1/2)": [67, 67, 75, 75, 78, 78, 80, 80, 92, 92, 95, 95, 100, 100, 103, 103, 111, 111, 116, 116, 117, 117, 126, 126, 143, 143, 208, 208, 223, 223, 227, 227, 229, 229, 237, 237, 243, 243, 255, 255, 260, 260, 287, 287, 295, 295, 314, 314]}, "dispersion_cm-1": {"(ζ, 0, 0)": {"ζ = 0": [0, 0, 0, 40, 48, 58, 70, 72, 76, 77, 80, 81, 87, 88, 91, 91, 98, 106, 116, 118, 122, 123, 127, 130, 135, 135, 178, 210, 210, 213, 218, 218, 223, 235, 236, 236, 246, 248, 249, 249, 252, 265, 270, 295, 306, 308, 321, 322], "ζ = 1/2*": [67, 67, 75, 76, 77, 80, 80, 87, 88, 89, 90, 95, 96, 99, 107, 107, 110, 110, 115, 116, 117, 117, 125, 134, 140, 142, 210, 213, 215, 222, 224, 225, 233, 233, 235, 238, 242, 247, 253, 253, 265, 267, 269, 279, 302, 308, 311, 311], "ζ = 1": [40, 55, 56, 59, 63, 65, 65, 65, 68, 72, 73, 74, 86, 87, 89, 95, 96, 102, 113, 114, 116, 117, 127, 130, 131, 134, 182, 183, 208, 211, 220, 222, 225, 234, 234, 236, 239, 245, 247, 250, 250, 270, 288, 294, 303, 308, 325, 327]}, "(0, ζ, 0)": {"ζ = 0": [0, 0, 0, 40, 48, 58, 70, 72, 76, 76, 80, 81, 88, 88, 91, 91, 98, 106, 118, 118, 122, 123, 127, 130, 135, 140, 178, 178, 210, 216, 218, 218, 223, 235, 236, 236, 246, 247, 249, 249, 252, 265, 282, 295, 306, 308, 321, 324], "ζ = 1/2*": [26, 33, 48, 50, 54, 60, 64, 69, 73, 74, 75, 78, 86, 89, 90, 92, 99, 106, 112, 117, 121, 124, 126, 130, 130, 137, 180, 180, 212, 214, 217, 219, 224, 234, 236, 237, 239, 247, 248, 250, 251, 268, 286, 295, 304, 308, 324, 325], "ζ = 1": [40, 55, 56, 59, 63, 65, 65, 65, 68, 72, 73, 74, 86, 87, 89, 95, 96, 102, 113, 114, 116, 117, 127, 130, 131, 134, 182, 183, 208, 211, 220, 222, 225, 234, 234, 236, 239, 245, 247, 250, 250, 270, 288, 294, 303, 308, 325, 327]}, "(0, 0, ζ)": {"ζ = 0": [0, 0, 0, 41, 48, 58, 70, 72, 76, 76, 80, 83, 87, 88, 91, 91, 98, 106, 116, 118, 122, 124, 130, 135, 135, 135, 178, 178, 213, 216, 216, 218, 218, 223, 235, 236, 247, 248, 248, 249, 252, 265, 294, 295, 306, 308, 322, 322], "ζ = 1/4*": [14, 15, 26, 37, 41, 62, 70, 72, 73, 77, 78, 80, 83, 88, 91, 91, 103, 106, 114, 120, 120, 124, 131, 134, 136, 136, 178, 178, 213, 215, 216, 217, 219, 222, 236, 237, 247, 247, 247, 249, 254, 263, 297, 299, 307, 308, 322, 322], "ζ = 1/2": [26, 26, 29, 29, 52, 52, 68, 68, 74, 74, 80, 80, 85, 85, 91, 91, 107, 107, 115, 115, 123, 123, 133, 133, 136, 136, 178, 178, 214, 214, 216, 216, 221, 221, 237, 237, 246, 246, 248, 248, 259, 259, 301, 301, 309, 309, 321, 321]}}, "density_of_states": {"bin_width_cm-1": 20, "percent_of_modes": [0, 1, 3, 12, 14, 14, 9, 1, 0, 1, 6, 14, 9, 4, 4, 6, 1]}, "mean_frequency_cm-1": 167, "mean_frequency_by_element_cm-1": {"Rb": 86, "Gd": 106, "Cu": 117, "S": 229}, "debye_temperature_of_the_mean_frequency_K": 320, "widest_gap_cm-1": 33, "branch_groups": [{"branches": 26, "range_cm-1": [0, 145], "kinetic_energy_percent": {"Gd": 42, "Rb": 23, "Cu": 21, "S": 14}}, {"branches": 22, "range_cm-1": [178, 327], "kinetic_energy_percent": {"S": 92}}], "zero_point_energy_meV_per_atom": 31.0, "vibrational_free_energy_meV_per_atom": {"50 K": 30, "100 K": 26, "200 K": 6, "298 K": -25, "600 K": -163, "1000 K": -406}, "vibrational_entropy_J_per_K_mol_atoms": {"50 K": 4.2, "100 K": 12.5, "200 K": 25.8, "298 K": 34.8, "600 K": 51.6, "1000 K": 64.2}, "isochoric_heat_capacity_J_per_K_mol_atoms": {"50 K": 8.1, "100 K": 15.8, "200 K": 21.7, "298 K": 23.4, "600 K": 24.5, "1000 K": 24.8}, "isochoric_specific_heat_at_298_K_J_per_g_K": 0.316, "mean_on_site_force_constant_N_per_m": {"Rb": 41, "Gd": 127, "Cu": 61, "S": 107}, "rms_displacement_along_one_axis_at_298_K_Å": {"Rb": 0.12, "Gd": 0.085, "Cu": 0.111, "S": 0.093}, "rms_displacement_along_one_axis_at_0_K_Å": {"Rb": 0.05, "Gd": 0.035, "Cu": 0.051, "S": 0.052}, "rms_displacement_by_axis_at_298_K_Å": {"Rb": {"a": 0.11, "b": 0.107, "c": 0.14}, "Gd": {"a": 0.08, "b": 0.088, "c": 0.086}, "Cu": {"a": 0.117, "b": 0.115, "c": 0.101}, "S": {"a": 0.086, "b": 0.094, "c": 0.097}}}, "structure": {"cell": {"a": 4.009, "b": 13.836, "c": 13.821}, "sites": [["Rb", "4c", 0, 0.1062, 0.25], ["Gd", "8f", 0, 0.3656, 0.0613], ["Cu", "4c", 0, 0.8339, 0.25], ["S", "4a", 0, 0, 0], ["S", "4c", 0, 0.423, 0.25], ["S", "8f", 0, 0.2601, 0.6103]], "relaxed_in": "r²SCAN", "starting_structure": "a measured one from the Crystallography Open Database"}, "ground_state": {"method": "r²SCAN", "program": "dft", "energy_above_hull_meV_per_atom": 0, "magnetic_order": "antiferromagnetic"}, "notes_on_the_results": {"notes": ["The zone's boundary is listed only where a wave doubles the cell. The softest mode there has 57% of its kinetic energy on Gd, 21% on S and 12% on Rb, and moves the atoms mostly along b.", "The forces are those of its calculated antiferromagnetic order at 0 K."]}, "run_times": {"this_property": ["r²SCAN single point, 71 runs (spin-polarised): from 24 s (16 atoms, 64 k-points) to 84 s (32 atoms, 32 k-points) on 16 vCPUs (AMD EPYC), summing to 68 min.", "PBEsol single point, 2 runs (16 atoms, spin-polarised): 26 s (24 k-points) and 45 s (96 k-points) on 4 vCPUs (AMD EPYC).", "PBEsol relaxation (16 atoms, 24 k-points, spin-polarised, 6 steps): 45 s on 4 vCPUs (AMD EPYC).", "PBEsol relaxation (16 atoms, 80 k-points, spin-polarised, 2 steps): 14 s on 16 vCPUs (AMD EPYC).", "PBEsol single point with band energies (16 atoms, 96 k-points, bands at 84 k-points, spin-polarised): 29 s on 16 vCPUs (AMD EPYC).", "PBEsol single point with band energies (16 atoms, 96 k-points, bands at 8 k-points, spin-polarised): 59 s on 4 vCPUs (AMD EPYC).", "PBEsol DFPT permittivity and Born charges with their ground state (16 atoms, 80 k-points, further k-points of its own for the field's response, spin-polarised): 2.0 min on 16 vCPUs (AMD EPYC).", "phonopy, phonon spectrum and thermal properties from given force constants (16 atoms): 3 s on 4 vCPUs (AMD EPYC).", "phonopy, phonon density of states from given force constants (16 atoms): 2 s on 4 vCPUs (AMD EPYC).", "phonopy, phonon dispersion from given force constants (16 atoms): 1 s on 4 vCPUs (AMD EPYC).", "Together these used 19 vCPU-hours."]}}